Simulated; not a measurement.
{"formula": "Nb4Ni2N", "space_group": "Fd-3m", "property": "dilute substitutional solute", "of": {"solute": "Y"}, "method": {"name": "r²SCAN supercell, relaxed in a fixed cell and corrected for its strain", "program": "dft", "known_error": "In pure non-magnetic metals, plain r²SCAN missed 22 measured heats of solution by 0.13 eV on average and up to 0.5, 32 changes of volume by 0.6 Å³ and up to 3.8, with transition metals' the worst, and 18 bindings with a vacancy by 0.07 eV and up to 0.2, and all three heats at saturation were 0.3 to 0.7 eV too high; no compound was checked."}, "notes": ["One atom of Y took the place of one of Nb or Ni or N in a supercell of 56 atoms that repeats every 8.2 Å, and the atoms were relaxed in the fixed cell. Each of four unlike sites was calculated.", "An element's sites are numbered in the order in which the structure lists them."], "caution": "Some of these results are doubtful; see the notes after them.", "values": {"replaces": "Nb", "site": ["Nb", "48f", 0.4423, 0.125, 0.125], "heat_of_solution_from_its_element_eV": 0.38, "chemical_potential_of_the_replaced_atom_for_that_heat_from_its_element_eV": -0.46, "heat_of_solution_at_saturation_eV": 1.19, "change_of_volume_Å3_per_solute_atom": 7.3}, "structure": {"origin_choice": 2, "cell": {"a": 11.586}, "sites": [["Nb", "16c", 0, 0, 0], ["Nb", "48f", 0.4423, 0.125, 0.125], ["Ni", "32e", 0.2042, 0.2042, 0.2042], ["N", "16d", 0.5, 0.5, 0.5]], "relaxed_in": "r²SCAN", "starting_structure": "a calculated one from the Materials Cloud three-dimensional crystals database, as copied in the data set Massive Atomic Diversity"}, "ground_state": {"method": "r²SCAN", "program": "dft", "energy_above_hull_meV_per_atom": 0, "magnetic_order": "none"}, "notes_on_the_results": {"notes": ["Its heat of solution on Nb2 is 0.38 eV, counted from hcp Y (space group P6_3/mmc, ferromagnetic in r²SCAN, unlike the real metal; the moments lower that metal by about 40 meV per Y atom). That is for the growth of the host that favours the solute most, with a chemical potential, counted from the element at 0 K, of −0.46 eV for Nb, in equilibrium with solid Nb₂N from the Materials Project and solid NbNi₃ from the Materials Project. The heat would be 1.35 eV on Nb1, 2.89 eV on Ni and 7.49 eV on N, in the growth that favours each. So those differences needn't be site preferences. The Y prefers the site of Nb2 to that of Ni by 2.96 eV where the host is grown poorest in Nb, the site of Nb2 to that of Ni by 2.05 eV where it is poorest in Ni, and the site of Nb2 to that of Ni by 2.22 eV where it is poorest in N. At saturation the heat on Nb2 is 1.19 eV, with chemical potentials, counted from the elements at 0 K, of −0.42 eV for Y and −0.06 eV for Nb, in equilibrium with solid Nb₇Ni₆ from the Materials Project, solid YN from the Materials Project and solid Nb₂Ni (structure by analogy). That heat depends on how stable solid Nb₂Ni really is, for which only a predicted structure was used. The higher the heat at saturation, the less dissolves.", "With the Y on Nb2, relaxing moves the nearest atoms: 2 N by 0.09 Å outwards. The Y ends 0.10 Å off the site, and as nearest neighbours has 2 N at 2.28 Å. By the cell's stress and the host's bulk modulus, each atom of Y would swell the crystal by 7.3 Å³, or 53% of a mean atom's volume. For the fixed cell's strain, 0.03 eV has been taken off its energy there. This state has no moments, and no run started with one on the solute.", "On Nb1 the Y would change the volume by +7.7 Å³, and has 6 Ni at 2.58 Å. On Ni it would change the volume by +11.9 Å³, and has 9 Nb at 2.65 to 3.07 Å and 3 Ni at 2.71 Å. On N it would change the volume by +20.4 Å³, ends 1.01 Å off the site, and has 3 Nb at 2.38 Å.", "No site between the atoms was calculated. Each cell was relaxed again after the Y had been pushed 0.3 Å off its place, so that no symmetry could hold it. That lowered the cell's energy by 0.81 eV for the lone Y on N, and the results above are for that form. A lower form may still have been missed. Zero-point motion and the entropy of vibrations are left out."]}, "run_times": {"this_property": ["Choice of a supercell: 2 s on 16 vCPUs (Intel Xeon).", "r²SCAN single point, 13 runs: from 45 s (56 atoms, 25 k-points, spin-polarised) to 5.4 min (56 atoms, 196 k-points) on 16 vCPUs, summing to 32 min.", "r²SCAN relaxation in a fixed cell, 13 runs (56 atoms, 25 k-points): from 38 s (4 steps) to 2.4 min (8 steps) on 16 vCPUs, summing to 19 min.", "Together these used 14 vCPU-hours.", "Its runs, timed or not, include those on the perfect crystal, but not any shared ones behind its elements' energies and its competing phases."]}}